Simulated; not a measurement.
{"formula": "CaAgCu2F8", "space_group": "I-4", "property": "band gap and magnetic moments under pressure", "method": {"name": "r²SCAN, from cells of slightly less and more volume with the shape and atoms relaxed, at 0 K", "program": "dft", "known_error": "In our tests of r²SCAN on nine mostly stiff crystals without moments, the gap's dE/d ln V was on average 1.0 eV from the measured one and its dE/dP 7 meV per GPa, though a soft crystal's error per GPa can be many times that, and those tests say nothing of a magnet's slopes."}, "notes": ["The remaining notes are on the crystal's structure and ground state.", "r²SCAN can choose the wrong magnetic order, or give one to a crystal that really has none."], "caution": "Some of these results are doubtful; see the notes after them.", "structure": {"cell": {"a": 5.407, "c": 10.424}, "sites": [["Ag", "2a", 0, 0, 0], ["Ca", "2c", 0, 0.5, 0.25], ["Cu", "2b", 0, 0, 0.5], ["Cu", "2d", 0, 0.5, 0.75], ["F", "8g", 0.1559, 0.2993, 0.4567], ["F", "8g", 0.1561, 0.7957, 0.7958]], "relaxed_in": "r²SCAN", "starting_structure": "a calculated one from the Alexandria database"}, "values": {"gap_slope_with_pressure_meV_per_GPa": 25.7, "gap_slope_with_log_volume_eV": -1.38, "least_direct_gap_slope_with_log_volume_eV": -1.38, "log_moment_slope_with_log_volume": 0.11, "hydrostatic_bulk_modulus_GPa": 53.5}, "ground_state": {"method": "r²SCAN", "program": "dft", "energy_above_hull_meV_per_atom": 106, "band_gap_eV": 0.17, "magnetic_order": "ferrimagnetic"}, "notes_on_the_results": {"notes": ["With 1% less and more volume (steps of 0.01 in ln V), and the shape and atoms relaxed, in the same magnetic order, the pressure changes by +0.54 and −0.52 GPa, which is a bulk modulus of 53.5 GPa. Each 1% of volume changes a by 0.07% and c by 0.87%.", "The r²SCAN gap changes by +13 meV when squeezed and by −15 meV when stretched, so dE/d ln V is −1.38 eV and dE/dP is 25.7 meV per GPa.", "The least direct gap changes by +14 meV when squeezed and by −14 meV when stretched, so its dE/d ln V is −1.38 eV and its dE/dP is 25.8 meV per GPa.", "The integral of the spin density's size, which is 0.23 μB per atom, changes by −0.11% when squeezed and by +0.11% when stretched, so d ln m/d ln V is 0.11. The net moment doesn't change.", "Its elastic constants didn't settle whether the structure is mechanically stable, and these results are for it with its symmetry kept.", "The remaining notes are on the crystal's structure and ground state.", "Without a U, the gap in r²SCAN of a compound with moments on an open d shell can be several times too narrow."]}, "run_times": {"this_property": ["r²SCAN relaxation in a fixed cell, 5 runs (12 atoms, 245 k-points, spin-polarised): from 11 s (1 step) to 34 s (5 steps) on 16 vCPUs, summing to 1.8 min.", "r²SCAN single point with band energies, 3 runs (12 atoms, 245 k-points, spin-polarised): from 22 s (bands at 128 k-points) to 25 s (bands at 129 k-points) on 16 vCPUs (AMD EPYC), summing to 72 s.", "Together these used 48 vCPU-minutes."]}}